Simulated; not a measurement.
{"formula": "BaSnSb", "space_group": "P4/nmm", "property": "electric field gradients and quadrupole couplings", "method": {"name": "r²SCAN+rVV10", "program": "dft", "known_error": "In our tests on 74 crystals, 83 quadrupole couplings of various elements lay typically 10% from the measured ones, and within 25% four times in five, though small ones can be far off."}, "notes": ["The gradients are for atoms at rest. Vzz is the tensor's principal value of largest size. A coupling is the size of eQVzz/h, for the isotope's tabulated quadrupole moment Q (Stone, IAEA, INDC(NDS)-0833, 2021).", "Spin–orbit coupling is left out, which can move the gradients at and beside Sn and Sb. In our tests it moved some heavy elements' by next to nothing, and Bi's in Bi₂Se₃ by over half."], "caution": "Some of these results are doubtful; see the notes after them.", "structure": {"origin_choice": 2, "cell": {"a": 4.872, "c": 9.696}, "sites": [["Ba", "2c", 0.25, 0.25, 0.1906], ["Sn", "2c", 0.25, 0.25, 0.5494], ["Sb", "2c", 0.25, 0.25, 0.8316]], "relaxed_in": "r²SCAN+rVV10", "starting_structure": "a guess, made by putting other elements into a structure that a learned potential had relaxed, and scaling its cell"}, "values": {"sites": {"Ba": {"Vzz_1e21_V_per_m2": 8.5, "asymmetry": 0.0, "isotope": "137Ba", "quadrupole_coupling_size_MHz": 48.5, "highest_NQR_line_MHz": 24.2}, "Sn": {"Vzz_1e21_V_per_m2": -22.5, "asymmetry": 0.0}, "Sb": {"Vzz_1e21_V_per_m2": 22.4, "asymmetry": 0.0, "Vzz_axis": "along c (towards a neighbouring Sn)", "isotope": "121Sb", "quadrupole_coupling_size_MHz": 294, "highest_NQR_line_MHz": 88.2}}}, "ground_state": {"method": "r²SCAN+rVV10", "program": "dft", "energy_above_hull_meV_per_atom": 100, "magnetic_order": "none"}, "notes_on_the_results": {"notes": ["By Löwdin's projections, Sb's p orbital along the axis of Vzz holds 1.06 electrons, and the two across it 1.34 each on average. These counts move charge from anions to cations, so they compare only between sites with like neighbours, and to about 0.03 electron. In our tests such counts followed large changes of a gradient, but not always those of about 10%.", "At Ba and Sn, a coarser mesh of k-points may change the gradient by up to a quarter, or by 0.04 × 10²¹ V/m² where it is small."]}, "run_times": {"this_property": ["r²SCAN+rVV10 single point with electric field gradients (6 atoms, 1,728 k-points): 11 s on 16 vCPUs (AMD EPYC).", "r²SCAN+rVV10 single point with electric field gradients (6 atoms, 810 k-points): 16 s on 4 vCPUs (AMD EPYC).", "r²SCAN+rVV10 single point (6 atoms, 384 k-points): 16 s on 4 vCPUs (AMD EPYC).", "Together these used 5.1 vCPU-minutes."]}}